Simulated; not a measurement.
{"formula": "BaSrCuGeSi2", "space_group": "Fmmm", "property": "Bader charges", "method": {"name": "r²SCAN, with Bader's analysis of the density", "program": "our DFT code", "known_error": "In our tests on over 100 crystals, our DFT code's and VASP's mean charges of an element differed by 0.01 e in the median, and by about 0.3 e at most, in perchlorates, where our DFT code's match a calculation with all the electrons."}, "notes": ["A Bader charge is not an oxidation state: in a salt it's usually smaller, and in an alloy it also counts how the atoms share the space.", "Our own script averages the atoms' charges, and gives any maximum of the density on a bond between two like atoms of a non-metal or metalloid to those atoms.", "Electrons between the atoms, as in an electride, count as an atom's unless the density has a maximum there."], "values": {"mean_charges_e": {"Ba": 1.23, "Sr": 1.38, "Cu": -0.4, "Ge": -0.95, "Si": -0.63}, "mean_basin_volumes_Å3": {"Ba": 27.0, "Sr": 20.2, "Cu": 20.2, "Ge": 27.8, "Si": 25.7}}, "structure": {"cell": {"a": 8.327, "b": 9.656, "c": 14.581}, "sites": [["Ba", "8f", 0.25, 0.25, 0.25], ["Sr", "8h", 0, 0.2425, 0], ["Cu", "8i", 0, 0, 0.3396], ["Ge", "8i", 0, 0, 0.165], ["Si", "16n", 0.243, 0, 0.419]], "relaxed_in": "r²SCAN", "starting_structure": "a calculated one from the Open Quantum Materials Database"}, "ground_state": {"method": "r²SCAN", "program": "our DFT code", "energy_above_hull_meV_per_atom": 19, "magnetic_order": "none"}, "run_times": {"this_property": ["Our DFT code, r²SCAN single point with Bader charges (12 atoms, 288 k-points): 46 s on 4 vCPUs (AMD EPYC)."]}}